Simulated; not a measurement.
{"material": "amorphous SiO₂/largely crystalline HfO₂ with an oxide layer of 50% P and 50% Yb, at 3.6×10¹⁴ cations/cm²", "family": "thinner and thicker dipole layers between amorphous silica and largely crystalline hafnia", "design": {"dopant": "P", "codopant": "Yb", "share": 50, "cations": 4}, "added_cations_1e14_per_cm2": {"P": 1.81, "Yb": 1.81}, "method": "Learned potentials made this structure. NEP89 quenched the two films, and PET-MAD relaxed them, and then, with every mass set to 25 u, melted the middle of the stack at 5000 K, held it at 3200 K for 4.5 ps, cooled it to 1400 K in 9 ps and then to 100 K, and relaxed it. r²SCAN in VASP at 420 eV (PAW, Γ point, dipole correction) then relaxed it for up to 12 steps, towards 0.12 eV/Å. Atoms tagged 0 stayed where the potentials put them, and those tagged 2 moved as one body. A threshold shift is the vacuum step of a blank, which is the same stack with a layer of HfO₂, less this stack's. The learned potential is poor for open 4f shells, so it melted Lu in place of Yb, and only the DFT relaxation tells the two apart. There Yb is trivalent, with its 4f electrons held in the core, so their levels are left out of the gap. In trials with P alone, at eight cations a cell, no chain of bonds joined the silica to the hafnia in 3 of 16 cells. The shift of such a cell is that of two separate faces with the oxide between them, and not of a bonded gate stack. Our DFT code has no PAW file of Eu, Gd or Yb with 4f in the core, so VASP calculated these cells. The undoped ones are our DFT code's. The blank's layer has as many cations as this one. What HSE06 adds to the blank is taken from a blank with eight. No cell was tested for whether bonds still join the silica to the hafnia.", "check_against_measurements": "At this dose the method failed its check. With La, Al and Y, mean shifts from the blank were 0.165 V off, where predicting no shift gives 0.166, though the three came out in the measured order. From the stack with no layer, which wasn't the check's zero, they were 0.05 V off. The measured values were interpolated or scaled from other doses, and the other elements and quantities are unchecked at this one. No measured shift was compared for P. No measured shift was compared for Yb.", "limits": "There is no silicon channel, gate metal or fixed charge, and the layer was put at the interface by hand. The potentials have no explicit long-range electrostatics. PET-MAD's energies favour large dipoles more than r²SCAN's do, so it probably exaggerates differences between layers. The slab's free faces can set its gap. The melt's height is fixed by an assumed volume for each oxide, which the added thickness mostly repeats.", "note": "This is one small glass. Its step scatters from glass to glass by 0.6 to 1.2 V, depending on the layer, so only the mean of many is a prediction. A state's shares are of its weight inside VASP's PAW spheres, and another division would give other shares.", "zero_of_the_shifts": "The blank only adds HfO₂ to HfO₂, which should shift nothing, yet its vacuum step lies 0.21 ± 0.05 V from that of the stack with no layer, for an unknown cause. So the zero of these shifts is unsure by about that much, and those from the blank were mostly more negative than the measured ones. This layer's mean shift is negative from the blank and positive from the stack with no layer, so the calculation doesn't show which way it moves a threshold.", "threshold_shift_of_all_cells_V": {"mean": -0.205, "standard_error": 0.078, "cells": 126, "mean_from_the_stack_with_no_layer": 0.014}, "r2SCAN": {"vacuum_step_hafnia_less_silica_eV": -3.765, "slab_gap_eV": 1.896, "highest_filled_state_shares": {"O": 0.98, "Si": 0.02, "Hf": 0.0, "P": 0.0, "Yb": 0.01}, "lowest_empty_state_shares": {"O": 0.14, "Si": 0.0, "Hf": 0.86, "P": 0.0, "Yb": 0.0}, "threshold_shift_V": 1.883, "largest_force_left_eV_per_angstrom": 0.08, "dopants": {"P": {"effective_coordination_number": 3.96, "oxygen_bond_angstrom": 1.529, "share_of_its_oxygens_on_Si": 0.5, "share_of_its_oxygens_on_Hf": 0.25}, "Yb": {"effective_coordination_number": 4.6, "oxygen_bond_angstrom": 2.17, "share_of_its_oxygens_on_Si": 0.73, "share_of_its_oxygens_on_Hf": 0.27}}, "Si_O_Si_bridges": 40, "oxygens_on_one_Si": 17, "O_O_bonds": 0}, "structure_from_the_learned_potentials": {"cell_angstrom": [10.5, 10.5, 28.0], "elements": "O O Si O O O O Si O O O Si O O O Si O Si Si O O O O O O O Si O Si Si O O O Si O O Si O Si O Si O O O O Si O O Si O Si O O O O Si O O Si O O Si Si O O Si Si O Si Si O O O Hf O Hf O Hf Hf Hf Hf Hf O O O O O Hf O O O O O O O Hf O Hf O Hf O Hf O O Hf O Hf O Hf O O O Hf O O O O Hf O O O O O Hf O Hf Hf O O O Hf O Hf O O O O Hf O Hf O O O O P O P O Yb O O O O O Yb O", "tags": "011101100111100111110100110110010101000001100110000011000111101100001101111222121222221211121211222122211122121111222122121211211211111122222121111111111111", "positions_angstrom": [[8.967, 6.445, 8.177], [3.717, 9.811, 15.323], [0.332, 2.348, 11.055], [4.98, 6.894, 9.615], [9.405, 0.626, 8.063], [9.246, 8.488, 13.125], [9.263, 5.25, 10.329], [9.169, 3.607, 6.308], [5.308, 5.463, 5.349], [2.097, 4.16, 17.304], [9.806, 0.457, 13.489], [9.16, 8.162, 14.694], [4.911, 4.444, 12.109], [7.286, 8.563, 7.94], [1.901, 3.538, 7.59], [9.796, 9.798, 12.326], [9.209, 4.859, 17.103], [1.983, 4.293, 9.01], [9.053, 0.079, 9.589], [2.701, 9.537, 9.705], [4.008, 9.13, 7.429], [3.573, 4.732, 9.206], [6.119, 5.39, 7.781], [0.86, 5.498, 8.85], [2.797, 0.905, 11.508], [9.303, 6.508, 14.743], [3.455, 10.267, 8.425], [7.395, 4.802, 12.078], [2.447, 9.854, 11.294], [6.698, 5.622, 6.23], [3.082, 10.198, 5.267], [8.741, 10.128, 11.207], [2.336, 0.606, 7.601], [0.478, 1.454, 13.938], [7.866, 4.524, 5.882], [0.883, 9.504, 11.949], [9.377, 0.523, 6.436], [7.292, 7.122, 5.874], [1.704, 3.716, 5.987], [3.676, 7.601, 5.134], [1.979, 0.696, 6.006], [10.443, 1.046, 10.218], [5.656, 9.288, 10.499], [3.804, 6.419, 7.314], [4.608, 0.813, 8.947], [7.296, 2.898, 18.236], [7.385, 0.499, 9.396], [8.884, 2.026, 5.983], [8.414, 7.812, 8.851], [9.402, 3.874, 7.893], [4.685, 5.792, 8.505], [0.396, 0.261, 5.858], [1.41, 3.354, 10.253], [0.913, 2.324, 12.626], [2.661, 4.949, 5.424], [9.754, 5.168, 8.798], [0.123, 4.007, 5.625], [9.337, 2.996, 11.388], [3.215, 0.85, 15.128], [4.059, 1.901, 14.288], [7.54, 7.394, 10.171], [7.172, 8.71, 6.306], [8.965, 4.511, 11.697], [5.71, 1.362, 11.284], [8.358, 9.813, 5.937], [4.127, 9.036, 5.813], [3.829, 6.07, 5.731], [2.122, 2.226, 5.43], [6.011, 7.728, 10.524], [5.902, 0.39, 10.025], [5.762, 9.239, 5.64], [9.486, 8.944, 9.204], [0.085, 8.687, 15.396], [5.604, 0.581, 18.819], [0.289, 4.545, 19.219], [3.827, 9.434, 21.332], [0.325, 5.553, 22.811], [2.074, 1.597, 22.435], [4.945, 6.194, 15.498], [7.322, 4.19, 21.342], [5.471, 5.939, 18.702], [2.075, 6.85, 22.44], [9.065, 5.6, 20.86], [7.327, 7.998, 22.866], [9.062, 0.349, 20.848], [0.324, 7.995, 22.862], [7.223, 9.699, 19.218], [0.324, 4.187, 21.337], [7.196, 6.924, 18.864], [3.229, 8.874, 12.326], [7.353, 1.72, 19.37], [5.577, 8.319, 21.051], [3.91, 4.453, 19.209], [2.074, 5.599, 20.856], [0.336, 9.877, 19.222], [0.143, 8.734, 17.429], [7.322, 2.745, 22.864], [7.324, 9.436, 21.332], [9.071, 3.073, 21.048], [9.166, 5.933, 18.672], [9.074, 8.32, 21.048], [0.323, 9.435, 21.333], [7.319, 0.303, 22.806], [9.066, 7.507, 17.437], [7.377, 8.609, 17.435], [0.559, 1.785, 18.282], [9.07, 1.599, 22.434], [5.573, 3.073, 21.05], [2.144, 0.532, 18.69], [5.576, 5.602, 20.858], [1.772, 0.5, 14.385], [5.854, 6.862, 11.975], [0.081, 3.462, 16.821], [4.992, 4.82, 16.902], [3.826, 0.3, 22.805], [2.076, 3.07, 21.045], [0.325, 2.743, 22.857], [9.256, 0.853, 18.802], [5.572, 0.35, 20.846], [3.825, 7.994, 22.862], [7.189, 4.348, 18.988], [2.075, 8.32, 21.048], [3.794, 1.778, 19.019], [5.576, 6.849, 22.444], [3.905, 9.723, 19.1], [3.872, 3.14, 17.538], [5.572, 1.596, 22.435], [9.028, 10.054, 17.365], [0.685, 7.016, 18.471], [0.316, 0.302, 22.804], [3.953, 8.736, 17.108], [8.693, 2.478, 17.516], [2.053, 5.61, 18.776], [5.646, 9.894, 17.199], [1.117, 6.678, 13.677], [2.966, 1.488, 16.659], [7.321, 5.553, 22.822], [9.073, 6.85, 22.444], [3.821, 2.742, 22.864], [3.825, 4.186, 21.339], [2.072, 0.347, 20.852], [5.716, 7.353, 16.867], [3.824, 5.552, 22.814], [3.697, 6.964, 18.43], [0.034, 5.744, 14.152], [5.89, 2.405, 17.534], [6.01, 5.397, 12.467], [7.8, 8.582, 15.422], [4.17, 2.263, 12.187], [3.365, 7.302, 15.521], [2.054, 9.475, 17.341], [9.914, 5.002, 12.922], [6.067, 5.579, 14.009], [0.534, 4.762, 15.179], [2.112, 8.601, 14.017], [0.073, 2.225, 15.287]]}, "structure_after_r2SCAN": {"cell_angstrom": [10.5, 10.5, 28.0], "elements": "O O Si O O O O Si O O O Si O O O Si O Si Si O O O O O O O Si O Si Si O O O Si O O Si O Si O Si O O O O Si O O Si O Si O O O O Si O O Si O O Si Si O O Si Si O Si Si O O O Hf O Hf O Hf Hf Hf Hf Hf O O O O O Hf O O O O O O O Hf O Hf O Hf O Hf O O Hf O Hf O Hf O O O Hf O O O O Hf O O O O O Hf O Hf Hf O O O Hf O Hf O O O O Hf O Hf O O O O P O P O Yb O O O O O Yb O", "tags": "011101100111100111110100110110010101000001100110000011000111101100001101111222121222221211121211222122211122121111222122121211211211111122222121111111111111", "positions_angstrom": [[8.967, 6.445, 8.177], [3.753, 9.844, 15.22], [0.349, 2.323, 11.013], [4.976, 6.883, 9.632], [9.405, 0.626, 8.063], [9.247, 8.431, 13.025], [9.276, 5.252, 10.33], [9.169, 3.607, 6.308], [5.308, 5.463, 5.349], [2.117, 4.16, 17.212], [9.808, 0.394, 13.48], [9.167, 8.104, 14.584], [4.967, 4.451, 12.006], [7.286, 8.563, 7.94], [1.901, 3.538, 7.59], [9.793, 9.774, 12.272], [9.221, 4.893, 16.986], [1.988, 4.299, 8.999], [9.043, 0.077, 9.569], [2.701, 9.514, 9.683], [4.008, 9.13, 7.429], [3.578, 4.724, 9.209], [6.119, 5.39, 7.781], [0.86, 5.498, 8.85], [2.783, 0.858, 11.509], [9.343, 6.46, 14.658], [3.455, 10.267, 8.425], [7.446, 4.803, 12.101], [2.446, 9.813, 11.257], [6.698, 5.622, 6.23], [3.082, 10.198, 5.267], [8.718, 10.161, 11.198], [2.336, 0.606, 7.601], [0.462, 1.426, 13.892], [7.866, 4.524, 5.882], [0.888, 9.471, 11.936], [9.377, 0.523, 6.436], [7.292, 7.122, 5.874], [1.704, 3.716, 5.987], [3.676, 7.601, 5.134], [1.979, 0.696, 6.006], [10.47, 1.001, 10.214], [5.656, 9.293, 10.509], [3.804, 6.419, 7.314], [4.608, 0.813, 8.947], [7.312, 2.932, 18.101], [7.38, 0.514, 9.391], [8.884, 2.026, 5.983], [8.414, 7.812, 8.851], [9.402, 3.874, 7.893], [4.685, 5.792, 8.505], [0.396, 0.261, 5.858], [1.441, 3.335, 10.25], [0.908, 2.298, 12.597], [2.661, 4.949, 5.424], [9.754, 5.168, 8.798], [0.123, 4.007, 5.625], [9.346, 2.964, 11.345], [3.213, 0.873, 15.027], [4.005, 1.977, 14.205], [7.544, 7.392, 10.172], [7.172, 8.71, 6.306], [8.99, 4.477, 11.669], [5.687, 1.366, 11.276], [8.358, 9.813, 5.937], [4.127, 9.036, 5.813], [3.829, 6.07, 5.731], [2.122, 2.226, 5.43], [6.016, 7.734, 10.512], [5.902, 0.389, 10.015], [5.762, 9.239, 5.64], [9.485, 8.942, 9.224], [0.084, 8.646, 15.294], [5.619, 0.624, 18.667], [0.31, 4.595, 19.092], [3.844, 9.497, 21.169], [0.343, 5.616, 22.648], [2.092, 1.66, 22.272], [4.923, 6.225, 15.387], [7.34, 4.253, 21.179], [5.47, 5.978, 18.548], [2.093, 6.913, 22.277], [9.083, 5.663, 20.697], [7.345, 8.061, 22.703], [9.08, 0.412, 20.685], [0.342, 8.059, 22.699], [7.257, 9.75, 19.077], [0.342, 4.25, 21.174], [7.196, 6.945, 18.708], [3.227, 8.821, 12.282], [7.366, 1.752, 19.234], [5.595, 8.383, 20.888], [3.931, 4.49, 19.074], [2.091, 5.662, 20.693], [0.343, 9.916, 19.083], [0.162, 8.771, 17.292], [7.34, 2.808, 22.701], [7.342, 9.499, 21.169], [9.089, 3.137, 20.885], [9.192, 5.974, 18.528], [9.092, 8.383, 20.885], [0.341, 9.498, 21.17], [7.337, 0.366, 22.643], [9.086, 7.576, 17.38], [7.379, 8.624, 17.292], [0.567, 1.808, 18.166], [9.088, 1.662, 22.271], [5.591, 3.136, 20.887], [2.161, 0.579, 18.531], [5.594, 5.665, 20.695], [1.754, 0.48, 14.363], [5.9, 6.86, 11.977], [0.097, 3.492, 16.714], [4.977, 4.855, 16.778], [3.844, 0.363, 22.642], [2.094, 3.133, 20.882], [0.343, 2.806, 22.694], [9.256, 0.871, 18.638], [5.59, 0.413, 20.683], [3.843, 8.057, 22.699], [7.201, 4.376, 18.867], [2.093, 8.383, 20.885], [3.81, 1.818, 18.9], [5.594, 6.912, 22.281], [3.925, 9.777, 18.962], [3.888, 3.165, 17.41], [5.59, 1.659, 22.272], [9.043, 10.082, 17.209], [0.726, 7.034, 18.282], [0.334, 0.365, 22.642], [3.965, 8.78, 16.962], [8.713, 2.51, 17.395], [2.08, 5.648, 18.622], [5.671, 9.924, 17.078], [1.148, 6.655, 13.592], [2.985, 1.488, 16.579], [7.339, 5.616, 22.659], [9.091, 6.913, 22.281], [3.839, 2.805, 22.701], [3.842, 4.25, 21.176], [2.089, 0.41, 20.689], [5.701, 7.385, 16.745], [3.842, 5.615, 22.651], [3.704, 6.994, 18.324], [0.082, 5.712, 14.07], [5.897, 2.443, 17.414], [6.051, 5.389, 12.417], [7.807, 8.511, 15.323], [4.11, 2.308, 12.047], [3.343, 7.327, 15.465], [2.069, 9.5, 17.225], [9.979, 4.923, 12.886], [6.039, 5.525, 13.968], [0.606, 4.768, 15.124], [2.094, 8.59, 13.934], [0.066, 2.228, 15.23]]}, "run_times": ["melt and quench of 2 cells with the learned potential PET-MAD, 64 runs (156 atoms): 1,892 to 5,159 s each on 4 vCPUs (AMD EPYC, Intel Xeon).", "r²SCAN relaxation in VASP, 128 runs (156 atoms): 728 to 9,802 s each on 16 vCPUs (AMD EPYC, Intel Xeon).", "HSE06 single point in VASP, 4 runs (156 atoms): 1,035 to 1,265 s each on 16 vCPUs (AMD EPYC, Intel Xeon)."]}